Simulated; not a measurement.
{"series": "Core levels after adsorption of WF6 on the metals, nitrides and oxides that meet in selective deposition", "what_changes": "the surface", "about": "These values are gathered from the members' own records, and the series may have further members that aren't given here. A pair of members is compared in the methods that have both. The methods disagree on it if two put it in opposite orders, each by more than any stated margin, and it's otherwise too close to tell if one is within that margin. Signs are counted likewise. A percentage is null where the mean size is within the margin. Agreement between methods doesn't show that they're right.", "quantities": [{"quantity": "W 4f7/2 binding energy from the Fermi level, in eV", "methods_and_checks": ["Plane-wave PAW DFT in VASP 6.6.1, as the difference of total energies with and without a core hole, corrected on a surface for the hole's periodic images. Each functional takes the same structure, which r²SCAN+rVV10 in our DFT code relaxed, mostly from a learned potential's proposal. Each element's binding energies are tied to one measured line, so the functionals' agreement on their size shows little, and it's their changes between members that test them. The runs have a frozen core, and on our test molecules r²SCAN's 2p shifts of Al, Si, P and S were on average 6 to 7% larger than all-electron PySCF's, by up to 0.6 eV, and some metals' were off by as large a share or more. A small shift whose initial- and final-state parts nearly cancel can be off by a larger one. A member with unlike atoms of an element gives the sort that its note names. Unless the quantity names an element, that atom can be of another element from one member to the next, as the one that binds comes first. Outside metals each face has its own zero, its vacuum level, so a change of binding energy between faces includes that of their potentials, and spectra wouldn't show it as it stands. Members can differ in their site and coverage, and their own records have the known errors."], "members": [{"member": "bare Co(0001)", "note": "4f7/2 of W in WF6, bonded to 6 F, and to Co of the surface; its own record has a doubt; its sort is unchecked against measurements", "r²SCAN": 33.8, "RPBE": 33.9, "PBEsol": 33.9}, {"member": "bare Ru(0001)", "note": "4f7/2 of W in WF6, bonded to 6 F, and to Ru of the surface; its sort is unchecked against measurements", "r²SCAN": 34.04, "RPBE": 33.9, "PBEsol": 33.87}, {"member": "Ru(0001), with a quarter layer of O in hcp hollows (2×2)", "note": "4f7/2 of W in WF6, bonded to 6 F, and to O of the surface; its own record has a doubt; its sort is unchecked against measurements", "r²SCAN": 34.88, "RPBE": 34.58, "PBEsol": 34.47}, {"member": "bare Mo(110)", "note": "4f7/2 of W in WF6, bonded to 6 F, and to Mo of the surface; its own record has a doubt; its sort is unchecked against measurements", "r²SCAN": 33.51, "RPBE": 33.42, "PBEsol": 33.39}, {"member": "Mo(110), with half a layer of O in threefold hollows (2×1)", "note": "4f7/2 of W in WF6, bonded to 6 F, and to O of the surface; its sort is unchecked against measurements", "r²SCAN": 35.05, "RPBE": 34.84, "PBEsol": 34.78}, {"member": "bare W(110)", "note": "4f7/2 of W in WF6, bonded to 6 F; its sort is unchecked against measurements", "r²SCAN": 34.13, "RPBE": 33.97, "PBEsol": 33.93}, {"member": "bare TiN(100)", "note": "4f7/2 of W in WF6, bonded to 6 F, and to N of the surface; its sort is unchecked against measurements", "r²SCAN": 33.74, "RPBE": 33.7, "PBEsol": 33.69}], "agreement": {"margin": 0.1, "all methods": {"on_each_member's_sign": {"agree": 7, "disagree": 0}, "on_each_pair's_order": {"agree": 17, "disagree": 0, "too_close_to_tell": 4}}, "RPBE against r²SCAN": {"on_each_member's_sign": {"agree": 7, "disagree": 0}, "on_each_pair's_order": {"agree": 17, "disagree": 0, "too_close_to_tell": 4}, "mean_difference": -0.12, "mean_absolute_difference_as_percent_of_the_mean_size": 0.4, "mean_absolute_difference_in_changes_between_members_as_percent_of_their_mean_size": 22.3}, "PBEsol against r²SCAN": {"on_each_member's_sign": {"agree": 7, "disagree": 0}, "on_each_pair's_order": {"agree": 17, "disagree": 0, "too_close_to_tell": 4}, "mean_difference": -0.16, "mean_absolute_difference_as_percent_of_the_mean_size": 0.6, "mean_absolute_difference_in_changes_between_members_as_percent_of_their_mean_size": 28.4}}}, {"quantity": "shift from free WF6's W bonded to 6 F, in eV", "methods_and_checks": ["Plane-wave PAW DFT in VASP 6.6.1, as the difference of total energies with and without a core hole, corrected on a surface for the hole's periodic images. Each functional takes the same structure, which r²SCAN+rVV10 in our DFT code relaxed, mostly from a learned potential's proposal. Each element's binding energies are tied to one measured line, so the functionals' agreement on their size shows little, and it's their changes between members that test them. The runs have a frozen core, and on our test molecules r²SCAN's 2p shifts of Al, Si, P and S were on average 6 to 7% larger than all-electron PySCF's, by up to 0.6 eV, and some metals' were off by as large a share or more. A small shift whose initial- and final-state parts nearly cancel can be off by a larger one. A member with unlike atoms of an element gives the sort that its note names. Unless the quantity names an element, that atom can be of another element from one member to the next, as the one that binds comes first. Outside metals each face has its own zero, its vacuum level, so a change of binding energy between faces includes that of their potentials, and spectra wouldn't show it as it stands. Members can differ in their site and coverage, and their own records have the known errors."], "members": [{"member": "bare Co(0001)", "note": "4f7/2 of W in WF6, bonded to 6 F, and to Co of the surface; counted from free WF6's W bonded to 6 F; its own record has a doubt; its sort is unchecked against measurements", "r²SCAN": -7.05, "RPBE": -6.5, "PBEsol": -6.17}, {"member": "bare Ru(0001)", "note": "4f7/2 of W in WF6, bonded to 6 F, and to Ru of the surface; counted from free WF6's W bonded to 6 F; its sort is unchecked against measurements", "r²SCAN": -6.78, "RPBE": -6.41, "PBEsol": -6.14}, {"member": "Ru(0001), with a quarter layer of O in hcp hollows (2×2)", "note": "4f7/2 of W in WF6, bonded to 6 F, and to O of the surface; counted from free WF6's W bonded to 6 F; its own record has a doubt; its sort is unchecked against measurements", "r²SCAN": -5.78, "RPBE": -5.57, "PBEsol": -5.4}, {"member": "bare Mo(110)", "note": "4f7/2 of W in WF6, bonded to 6 F, and to Mo of the surface; counted from free WF6's W bonded to 6 F; its own record has a doubt; its sort is unchecked against measurements", "r²SCAN": -7.73, "RPBE": -7.32, "PBEsol": -7.05}, {"member": "Mo(110), with half a layer of O in threefold hollows (2×1)", "note": "4f7/2 of W in WF6, bonded to 6 F, and to O of the surface; counted from free WF6's W bonded to 6 F; its sort is unchecked against measurements", "r²SCAN": -5.72, "RPBE": -5.44, "PBEsol": -5.25}, {"member": "bare W(110)", "note": "4f7/2 of W in WF6, bonded to 6 F; counted from free WF6's W bonded to 6 F; its sort is unchecked against measurements", "r²SCAN": -6.82, "RPBE": -6.53, "PBEsol": -6.33}, {"member": "bare TiN(100)", "note": "4f7/2 of W in WF6, bonded to 6 F, and to N of the surface; counted from free WF6's W bonded to 6 F; its sort is unchecked against measurements", "r²SCAN": -9.42, "RPBE": -8.85, "PBEsol": -8.58}, {"member": "hydroxylated monoclinic HfO₂(-111), with 2.3 terminal OH and 2.3 bridging OH per nm²", "note": "4f7/2 of W in WF6, bonded to 6 F, and to 2 O of the surface; counted from free WF6's W bonded to 6 F; its own record has a doubt; its sort is unchecked against measurements. Its energy was slow to settle, probably as electrons drifted into a level that the hole pulls down, so every functional's value may include some or all of that transfer.", "r²SCAN": -3.47, "HSE06": -3.49, "PBEsol": -3.37}], "agreement": {"margin": 0.1, "all methods": {"on_each_member's_sign": {"agree": 8, "disagree": 0}, "on_each_pair's_order": {"agree": 24, "disagree": 1, "too_close_to_tell": 3}}, "PBEsol against r²SCAN": {"on_each_member's_sign": {"agree": 8, "disagree": 0}, "on_each_pair's_order": {"agree": 24, "disagree": 1, "too_close_to_tell": 3}, "mean_difference": 0.56, "mean_absolute_difference_as_percent_of_the_mean_size": 8.5, "mean_absolute_difference_in_changes_between_members_as_percent_of_their_mean_size": 15.4}, "RPBE against r²SCAN": {"on_each_member's_sign": {"agree": 7, "disagree": 0}, "on_each_pair's_order": {"agree": 17, "disagree": 0, "too_close_to_tell": 4}, "mean_difference": 0.383, "mean_absolute_difference_as_percent_of_the_mean_size": 5.4, "mean_absolute_difference_in_changes_between_members_as_percent_of_their_mean_size": 11.4}}}, {"quantity": "F 1s binding energy from the Fermi level, in eV", "methods_and_checks": ["Plane-wave PAW DFT in VASP 6.6.1, as the difference of total energies with and without a core hole, corrected on a surface for the hole's periodic images. Each functional takes the same structure, which r²SCAN+rVV10 in our DFT code relaxed, mostly from a learned potential's proposal. Each element's binding energies are tied to one measured line, so the functionals' agreement on their size shows little, and it's their changes between members that test them. The runs have a frozen core, and on our test molecules r²SCAN's 2p shifts of Al, Si, P and S were on average 6 to 7% larger than all-electron PySCF's, by up to 0.6 eV, and some metals' were off by as large a share or more. A small shift whose initial- and final-state parts nearly cancel can be off by a larger one. A member with unlike atoms of an element gives the sort that its note names. Unless the quantity names an element, that atom can be of another element from one member to the next, as the one that binds comes first. Outside metals each face has its own zero, its vacuum level, so a change of binding energy between faces includes that of their potentials, and spectra wouldn't show it as it stands. Members can differ in their site and coverage, and their own records have the known errors."], "members": [{"member": "bare Co(0001)", "note": "1s of F in WF6, bonded to W, and to 2 Co of the surface; its own record has a doubt; its sort is unchecked against measurements", "r²SCAN": 683.73, "RPBE": 683.64, "PBEsol": 683.76}, {"member": "bare Ru(0001)", "note": "1s of F in WF6, bonded to W, and to Ru of the surface; the mean of 1 at 683.06 and 3 at 684.07 in r²SCAN; its sort is unchecked against measurements", "r²SCAN": 683.82, "RPBE": 683.8, "PBEsol": 683.91}, {"member": "Ru(0001), with a quarter layer of O in hcp hollows (2×2)", "note": "1s of F in WF6, bonded to W, and to Ru of the surface; its own record has a doubt; its sort is unchecked against measurements", "r²SCAN": 683.3, "RPBE": 683.28, "PBEsol": 683.41}, {"member": "bare Mo(110)", "note": "1s of F in WF6, bonded to W, and to 2 Mo of the surface; its own record has a doubt; its sort is unchecked against measurements", "r²SCAN": 684.17, "RPBE": 684.12, "PBEsol": 684.26}, {"member": "Mo(110), with half a layer of O in threefold hollows (2×1)", "note": "1s of F in WF6, bonded to W, and to Mo of the surface; its sort is unchecked against measurements", "r²SCAN": 684.4, "RPBE": 684.31, "PBEsol": 684.43}, {"member": "bare W(110)", "note": "1s of F in WF6, bonded to W, and to W of the surface; its sort is unchecked against measurements", "r²SCAN": 684.86, "RPBE": 684.86, "PBEsol": 684.97}, {"member": "bare TiN(100)", "note": "1s of F in WF6, bonded to W, and to Ti of the surface; its sort is unchecked against measurements", "r²SCAN": 684.76, "RPBE": 684.72, "PBEsol": 684.83}], "agreement": {"margin": 0.1, "all methods": {"on_each_member's_sign": {"agree": 7, "disagree": 0}, "on_each_pair's_order": {"agree": 19, "disagree": 0, "too_close_to_tell": 2}}, "RPBE against r²SCAN": {"on_each_member's_sign": {"agree": 7, "disagree": 0}, "on_each_pair's_order": {"agree": 19, "disagree": 0, "too_close_to_tell": 2}, "mean_difference": -0.0443, "mean_absolute_difference_as_percent_of_the_mean_size": 0.0, "mean_absolute_difference_in_changes_between_members_as_percent_of_their_mean_size": 6.0}, "PBEsol against r²SCAN": {"on_each_member's_sign": {"agree": 7, "disagree": 0}, "on_each_pair's_order": {"agree": 19, "disagree": 0, "too_close_to_tell": 2}, "mean_difference": 0.0757, "mean_absolute_difference_as_percent_of_the_mean_size": 0.0, "mean_absolute_difference_in_changes_between_members_as_percent_of_their_mean_size": 5.7}}}, {"quantity": "shift from free WF6's F bonded to W, in eV", "methods_and_checks": ["Plane-wave PAW DFT in VASP 6.6.1, as the difference of total energies with and without a core hole, corrected on a surface for the hole's periodic images. Each functional takes the same structure, which r²SCAN+rVV10 in our DFT code relaxed, mostly from a learned potential's proposal. Each element's binding energies are tied to one measured line, so the functionals' agreement on their size shows little, and it's their changes between members that test them. The runs have a frozen core, and on our test molecules r²SCAN's 2p shifts of Al, Si, P and S were on average 6 to 7% larger than all-electron PySCF's, by up to 0.6 eV, and some metals' were off by as large a share or more. A small shift whose initial- and final-state parts nearly cancel can be off by a larger one. A member with unlike atoms of an element gives the sort that its note names. Unless the quantity names an element, that atom can be of another element from one member to the next, as the one that binds comes first. Outside metals each face has its own zero, its vacuum level, so a change of binding energy between faces includes that of their potentials, and spectra wouldn't show it as it stands. Members can differ in their site and coverage, and their own records have the known errors."], "members": [{"member": "bare Co(0001)", "note": "1s of F in WF6, bonded to W, and to 2 Co of the surface; counted from free WF6's F bonded to W; its own record has a doubt; its sort is unchecked against measurements", "r²SCAN": -4.65, "RPBE": -4.72, "PBEsol": -4.47}, {"member": "bare Ru(0001)", "note": "1s of F in WF6, bonded to W, and to Ru of the surface; the mean of 1 at -5.28 and 3 at -4.28 in r²SCAN; counted from free WF6's F bonded to W; its sort is unchecked against measurements", "r²SCAN": -4.53, "RPBE": -4.47, "PBEsol": -4.26}, {"member": "Ru(0001), with a quarter layer of O in hcp hollows (2×2)", "note": "1s of F in WF6, bonded to W, and to Ru of the surface; counted from free WF6's F bonded to W; its own record has a doubt; its sort is unchecked against measurements", "r²SCAN": -4.88, "RPBE": -4.84, "PBEsol": -4.63}, {"member": "bare Mo(110)", "note": "1s of F in WF6, bonded to W, and to 2 Mo of the surface; counted from free WF6's F bonded to W; its own record has a doubt; its sort is unchecked against measurements", "r²SCAN": -4.59, "RPBE": -4.57, "PBEsol": -4.34}, {"member": "Mo(110), with half a layer of O in threefold hollows (2×1)", "note": "1s of F in WF6, bonded to W, and to Mo of the surface; counted from free WF6's F bonded to W; its sort is unchecked against measurements", "r²SCAN": -3.9, "RPBE": -3.92, "PBEsol": -3.75}, {"member": "bare W(110)", "note": "1s of F in WF6, bonded to W, and to W of the surface; counted from free WF6's F bonded to W; its sort is unchecked against measurements", "r²SCAN": -3.62, "RPBE": -3.6, "PBEsol": -3.45}, {"member": "bare TiN(100)", "note": "1s of F in WF6, bonded to W, and to Ti of the surface; counted from free WF6's F bonded to W; its sort is unchecked against measurements", "r²SCAN": -5.93, "RPBE": -5.79, "PBEsol": -5.6}, {"member": "β-Si₃N₄(0001) with 6.0 NH₂ and 6.0 NH per nm²", "note": "1s of F in WF6, bonded to W; counted from free WF6's F bonded to W; its own record has a doubt; its sort is unchecked against measurements. Its energy was slow to settle, probably as electrons drifted into a level that the hole pulls down, so every functional's value may include some or all of that transfer. Its values, but for PBEsol's, are from a second start, which stops sooner, with less transfer of electrons, and where a transfer is real the first may be the better.", "r²SCAN": -3.76, "HSE06": -3.8, "PBEsol": -3.76}, {"member": "hydroxylated α-Al₂O₃(0001), with 15.3 bridging OH per nm²", "note": "1s of F in WF6, bonded to W; the mean of 5 at -4.07 and 1 at -3.40 in r²SCAN; counted from free WF6's F bonded to W; its own record has a doubt; its sort is unchecked against measurements. At least one line's energy was slow to settle, probably as electrons drifted into a level that the hole pulls down, so every functional's value may include some or all of that transfer. At least one line's values, but for PBEsol's, are from a second start, which stops sooner, with less transfer of electrons, and where a transfer is real the first may be the better.", "r²SCAN": -3.95, "HSE06": -3.96, "PBEsol": -3.93}, {"member": "hydroxylated monoclinic HfO₂(-111), with 2.3 terminal OH and 2.3 bridging OH per nm²", "note": "1s of F in WF6, bonded to W, and to Hf of the surface; counted from free WF6's F bonded to W; its sort is unchecked against measurements", "r²SCAN": -3.32, "HSE06": -3.39, "PBEsol": -3.31}], "agreement": {"margin": 0.1, "all methods": {"on_each_member's_sign": {"agree": 10, "disagree": 0}, "on_each_pair's_order": {"agree": 41, "disagree": 0, "too_close_to_tell": 4}}, "PBEsol against r²SCAN": {"on_each_member's_sign": {"agree": 10, "disagree": 0}, "on_each_pair's_order": {"agree": 41, "disagree": 0, "too_close_to_tell": 4}, "mean_difference": 0.163, "mean_absolute_difference_as_percent_of_the_mean_size": 3.8, "mean_absolute_difference_in_changes_between_members_as_percent_of_their_mean_size": 15.9}, "RPBE against r²SCAN": {"on_each_member's_sign": {"agree": 7, "disagree": 0}, "on_each_pair's_order": {"agree": 19, "disagree": 0, "too_close_to_tell": 2}, "mean_difference": 0.0271, "mean_absolute_difference_as_percent_of_the_mean_size": 1.2, "mean_absolute_difference_in_changes_between_members_as_percent_of_their_mean_size": 9.0}, "HSE06 against r²SCAN": {"on_each_member's_sign": {"agree": 3, "disagree": 0}, "on_each_pair's_order": {"agree": 3, "disagree": 0}, "mean_difference": -0.04, "mean_absolute_difference_as_percent_of_the_mean_size": 1.1, "mean_absolute_difference_in_changes_between_members_as_percent_of_their_mean_size": 9.5}}}, {"quantity": "shift from the substrate's own line, of a surface atom that the species has changed, in eV", "methods_and_checks": ["Plane-wave PAW DFT in VASP 6.6.1, as the difference of total energies with and without a core hole, corrected on a surface for the hole's periodic images. Each functional takes the same structure, which r²SCAN+rVV10 in our DFT code relaxed, mostly from a learned potential's proposal. Each element's binding energies are tied to one measured line, so the functionals' agreement on their size shows little, and it's their changes between members that test them. The runs have a frozen core, and on our test molecules r²SCAN's 2p shifts of Al, Si, P and S were on average 6 to 7% larger than all-electron PySCF's, by up to 0.6 eV, and some metals' were off by as large a share or more. A small shift whose initial- and final-state parts nearly cancel can be off by a larger one. A member with unlike atoms of an element gives the sort that its note names. Unless the quantity names an element, that atom can be of another element from one member to the next, as the one that binds comes first. Outside metals each face has its own zero, its vacuum level, so a change of binding energy between faces includes that of their potentials, and spectra wouldn't show it as it stands. Members can differ in their site and coverage, and their own records have the known errors."], "members": [{"member": "bare Co(0001)", "note": "2p3/2 of surface Co bonded to 9 Co, and to F of the species; its own record has a doubt; its sort is unchecked against measurements", "r²SCAN": -0.11, "RPBE": -0.16, "PBEsol": -0.16}, {"member": "bare Ru(0001)", "note": "3d5/2 of surface Ru bonded to 9 Ru, and to F of the species; its sort is unchecked against measurements", "r²SCAN": -0.21, "RPBE": -0.22, "PBEsol": -0.18}, {"member": "Ru(0001), with a quarter layer of O in hcp hollows (2×2)", "note": "3d5/2 of surface Ru bonded to 9 Ru, and to F of the species; its own record has a doubt; its sort is unchecked against measurements", "r²SCAN": -0.12, "RPBE": -0.1, "PBEsol": -0.07}, {"member": "bare Mo(110)", "note": "3d5/2 of surface Mo bonded to 10 Mo, and to F of the species; its own record has a doubt; its sort is unchecked against measurements", "r²SCAN": 0.01, "RPBE": -0.01, "PBEsol": 0.0}, {"member": "Mo(110), with half a layer of O in threefold hollows (2×1)", "note": "3d5/2 of surface Mo bonded to O and 10 Mo, and to F of the species; its sort is unchecked against measurements", "r²SCAN": 0.22, "RPBE": 0.18, "PBEsol": 0.19}, {"member": "bare W(110)", "note": "4f7/2 of surface W bonded to 10 W, and to F of the species; its sort is unchecked against measurements", "r²SCAN": 0.12, "RPBE": 0.11, "PBEsol": 0.13}, {"member": "bare TiN(100)", "note": "2p3/2 of surface Ti bonded to 5 N, and to F of the species; the mean of 2 at 0.13 and 2 at 0.37 in r²SCAN; its sort is unchecked against measurements", "r²SCAN": 0.25, "RPBE": 0.2, "PBEsol": 0.19}, {"member": "β-Si₃N₄(0001) with 6.0 NH₂ and 6.0 NH per nm²", "note": "1s of surface N bonded to 2 H and Si, and to W of the species; its sort is unchecked against measurements", "r²SCAN": 2.43, "HSE06": 2.52, "PBEsol": 2.26}, {"member": "hydroxylated α-Al₂O₃(0001), with 15.3 bridging OH per nm²", "note": "1s of surface O bonded to H and Al, and to W of the species; its own record has a doubt; its sort is unchecked against measurements", "r²SCAN": 2.31, "HSE06": 2.41, "PBEsol": 2.16}, {"member": "hydroxylated monoclinic HfO₂(-111), with 2.3 terminal OH and 2.3 bridging OH per nm²", "note": "4f7/2 of surface Hf bonded to 6 O, and to F of the species; its sort is unchecked against measurements", "r²SCAN": 0.3, "HSE06": 0.33, "PBEsol": 0.28}], "agreement": {"margin": 0.1, "all methods": {"on_each_member's_sign": {"agree": 8, "disagree": 0, "too_close_to_tell": 2}, "on_each_pair's_order": {"agree": 35, "disagree": 0, "too_close_to_tell": 10}}, "PBEsol against r²SCAN": {"on_each_member's_sign": {"agree": 8, "disagree": 0, "too_close_to_tell": 2}, "on_each_pair's_order": {"agree": 35, "disagree": 0, "too_close_to_tell": 10}, "mean_difference": -0.04, "mean_absolute_difference_as_percent_of_the_mean_size": 9.5, "mean_absolute_difference_in_changes_between_members_as_percent_of_their_mean_size": 8.5}, "RPBE against r²SCAN": {"on_each_member's_sign": {"agree": 5, "disagree": 0, "too_close_to_tell": 2}, "on_each_pair's_order": {"agree": 14, "disagree": 0, "too_close_to_tell": 7}, "mean_difference": -0.0229, "mean_absolute_difference_as_percent_of_the_mean_size": 19.2, "mean_absolute_difference_in_changes_between_members_as_percent_of_their_mean_size": 14.0}, "HSE06 against r²SCAN": {"on_each_member's_sign": {"agree": 3, "disagree": 0}, "on_each_pair's_order": {"agree": 3, "disagree": 0}, "mean_difference": 0.0733, "mean_absolute_difference_as_percent_of_the_mean_size": 4.4, "mean_absolute_difference_in_changes_between_members_as_percent_of_their_mean_size": 3.3}}}, {"quantity": "F 1s binding energy from the clean face's vacuum level, in eV", "methods_and_checks": ["Plane-wave PAW DFT in VASP 6.6.1, as the difference of total energies with and without a core hole, corrected on a surface for the hole's periodic images. Each functional takes the same structure, which r²SCAN+rVV10 in our DFT code relaxed, mostly from a learned potential's proposal. Each element's binding energies are tied to one measured line, so the functionals' agreement on their size shows little, and it's their changes between members that test them. The runs have a frozen core, and on our test molecules r²SCAN's 2p shifts of Al, Si, P and S were on average 6 to 7% larger than all-electron PySCF's, by up to 0.6 eV, and some metals' were off by as large a share or more. A small shift whose initial- and final-state parts nearly cancel can be off by a larger one. A member with unlike atoms of an element gives the sort that its note names. Unless the quantity names an element, that atom can be of another element from one member to the next, as the one that binds comes first. Outside metals each face has its own zero, its vacuum level, so a change of binding energy between faces includes that of their potentials, and spectra wouldn't show it as it stands. Members can differ in their site and coverage, and their own records have the known errors."], "members": [{"member": "β-Si₃N₄(0001) with 6.0 NH₂ and 6.0 NH per nm²", "note": "1s of F in WF6, bonded to W; its own record has a doubt; its sort is unchecked against measurements. Its energy was slow to settle, probably as electrons drifted into a level that the hole pulls down, so every functional's value may include some or all of that transfer. Its values, but for PBEsol's, are from a second start, which stops sooner, with less transfer of electrons, and where a transfer is real the first may be the better.", "r²SCAN": 689.64, "HSE06": 689.65, "PBEsol": 689.58}, {"member": "hydroxylated α-Al₂O₃(0001), with 15.3 bridging OH per nm²", "note": "1s of F in WF6, bonded to W; the mean of 5 at 689.33 and 1 at 690.00 in r²SCAN; its own record has a doubt; its sort is unchecked against measurements. At least one line's energy was slow to settle, probably as electrons drifted into a level that the hole pulls down, so every functional's value may include some or all of that transfer. At least one line's values, but for PBEsol's, are from a second start, which stops sooner, with less transfer of electrons, and where a transfer is real the first may be the better.", "r²SCAN": 689.44, "HSE06": 689.5, "PBEsol": 689.41}, {"member": "hydroxylated monoclinic HfO₂(-111), with 2.3 terminal OH and 2.3 bridging OH per nm²", "note": "1s of F in WF6, bonded to W, and to Hf of the surface; its sort is unchecked against measurements", "r²SCAN": 690.08, "HSE06": 690.06, "PBEsol": 690.03}], "agreement": {"margin": 0.1, "all methods": {"on_each_member's_sign": {"agree": 3, "disagree": 0}, "on_each_pair's_order": {"agree": 3, "disagree": 0}}, "HSE06 against r²SCAN": {"on_each_member's_sign": {"agree": 3, "disagree": 0}, "on_each_pair's_order": {"agree": 3, "disagree": 0}, "mean_difference": 0.0167, "mean_absolute_difference_as_percent_of_the_mean_size": 0.0, "mean_absolute_difference_in_changes_between_members_as_percent_of_their_mean_size": 12.5}, "PBEsol against r²SCAN": {"on_each_member's_sign": {"agree": 3, "disagree": 0}, "on_each_pair's_order": {"agree": 3, "disagree": 0}, "mean_difference": -0.0467, "mean_absolute_difference_as_percent_of_the_mean_size": 0.0, "mean_absolute_difference_in_changes_between_members_as_percent_of_their_mean_size": 4.7}}}]}